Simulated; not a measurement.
{"formula": "Ba3Bi2MgO9", "space_group": "P-3m1", "property": "plasma frequency and Fermi velocity", "method": {"name": "r²SCAN", "program": "The DFT code and BoltzTraP2 26.3.1", "known_error": "In our tests on 28 metals, its plasma frequencies missed the measured ones by 13% in the median and were mostly too high, most of all in the magnets Fe and FeSn, at 1.7 and 2.6 times the measured."}, "caution": "Some of these results are doubtful; see the notes after them.", "structure": {"cell": {"a": 5.932, "c": 7.28}, "sites": [["Ba", "1a", 0, 0, 0], ["Ba", "2d", "1/3", "2/3", 0.3409], ["Bi", "2d", "1/3", "2/3", 0.8212], ["Mg", "1b", 0, 0, 0.5], ["O", "3e", 0.5, 0, 0], ["O", "6i", 0.1659, 0.8341, 0.6682]], "relaxed_in": "r²SCAN", "starting_structure": "a calculated one from the Alexandria database"}, "values": {"plasma_frequency_eV": null, "rms_fermi_velocity_1e5_m_per_s": null, "resistivity_times_mean_free_path_1e-16_ohm_m2": null}, "ground_state": {"method": "r²SCAN", "program": "dft", "energy_above_hull_meV_per_atom": 0, "magnetic_order": "none"}, "notes_on_the_results": {"notes": ["BoltzTraP2 interpolated the bands from 724 irreducible k-points. The sums over the Fermi surface are at 300 K, without spin–orbit coupling. The plasma frequency is Drude's, unscreened. All electrons are taken to have one mean free path λ, which isn't calculated. Correlations that make electrons heavier are left out. The figures below failed a check, so they are only a guide, and aren't given as values.", "The plasma frequency is 0.40 eV in the ab plane and 0.41 along c, with a root mean square of 0.40. The root-mean-square velocity is 2.54 × 10⁵ m/s. On their own k-mesh, these sums have 0.014 states per eV and atom at the Fermi level.", "The resistivity times λ is 1200 × 10⁻¹⁶ Ω m² in the ab plane and 1100 along c, with a harmonic mean of 1200. A product of over 999 isn't given as a value, since it is only rough, and the k-mesh's noise can make it far too low.", "With under 0.02 states per eV and atom at the Fermi level the sums are unsure, since the k-meshes may miss or misjudge such small pockets of carriers.", "The remaining notes are on the crystal's structure and ground state.", "The ground state's bands, in r²SCAN, touch or overlap only slightly, and that functional can close a real gap."]}, "run_times": {"this_property": ["r²SCAN single point with band energies, 7 runs (15 atoms, 288 k-points): from 9 s (bands at 55 k-points) to 61 s (bands at 724 k-points) on 16 vCPUs, summing to 2.9 min.", "BoltzTraP2, band interpolation and Boltzmann transport, 4 runs (15 atoms, 7 bands): from 2 s (55 irreducible k-points) to 6 s (724 irreducible k-points) on 4 vCPUs (AMD EPYC), summing to 13 s.", "Together these used 47 vCPU-minutes."]}}